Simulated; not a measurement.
{"formula": "PuBr3·6H2O", "space_group": "P2/c", "property": "electric field gradients and quadrupole couplings", "method": {"name": "r²SCAN+rVV10", "program": "dft", "known_error": "In our tests on 74 crystals, none a known magnet or with a U, 83 quadrupole couplings lay typically 10% from the measured ones, but small ones can be far off, and in four salts with nearly degenerate d orbitals Fe's Mössbauer splittings were mostly 1.6 to 3 times too large."}, "notes": ["The gradients are for atoms at rest. Vzz is the tensor's principal value of largest size. A coupling is the size of eQVzz/h, for the isotope's tabulated quadrupole moment Q (Stone, IAEA, INDC(NDS)-0833, 2021). A site's number counts its element's sites in the structure's order.", "Spin–orbit coupling is left out, which can move the gradients at and beside Pu. In our tests it moved some heavy elements' by next to nothing, and Bi's in Bi₂Se₃ by over half.", "The gradients are those of the magnetic state, whose order, uneven filling of the orbitals or slight distortion can give a site a gradient or an asymmetry that the structure's symmetry forbids. Where it makes a site's atoms differ, the largest is given. An NQR line leaves out the hyperfine field of that order, which would split it.", "Our tests had no ²H. Where water or a CH₃, NH₃ or NH₄ group turns, a measured coupling is an average, and can be far smaller.", "The remaining notes are on the crystal's structure and ground state.", "A partly filled 5f shell has several states in r²SCAN, and a calculation can end in one that is up to 0.1 eV per atom above the lowest, with another gap and another ranking of the magnetic orders.", "r²SCAN puts the filled 5f levels of plutonium too high and the empty ones too low, so the real gap may be much wider than r²SCAN's, as it was by 1.5 to 2 eV in our tests of three dioxides.", "With spin–orbit coupling a gap in r²SCAN+rVV10 is usually too narrow, so it needn't be nearer the real one than the gap without.", "r²SCAN+rVV10 can choose the wrong magnetic order, or give one to a crystal that really has none."], "caution": "The crystal's structure or ground state is in some doubt; see the notes after the results.", "structure": {"cell": {"a": 8.138, "b": 6.692, "c": 12.533, "beta": 127.39}, "sites": [["Pu", "2e", 0, 0.1772, 0.25], ["O", "4g", 0.0559, 0.4318, 0.1372], ["O", "4g", 0.2676, 0.0661, 0.2271], ["O", "4g", 0.3321, 0.3175, 0.4363], ["H", "4g", 0.0279, 0.4455, 0.8947], ["H", "4g", 0.1949, 0.4757, 0.1716], ["H", "4g", 0.2502, 0.0957, 0.1441], ["H", "4g", 0.3304, 0.0661, 0.7536], ["H", "4g", 0.3707, 0.3436, 0.5256], ["H", "4g", 0.459, 0.2675, 0.4531], ["Br", "2f", 0.5, 0.6334, 0.25], ["Br", "4g", 0.2087, 0.161, 0.9507]], "relaxed_in": "r²SCAN+rVV10", "starting_structure": "a measured one from the Crystallography Open Database"}, "values": {"sites": {"Pu": {"Vzz_1e21_V_per_m2": null}, "O1": {"Vzz_1e21_V_per_m2": -14.0, "asymmetry": 0.7, "isotope": "17O", "quadrupole_coupling_size_MHz": 8.69, "highest_NQR_line_MHz": 2.42}, "O2": {"Vzz_1e21_V_per_m2": -14.5, "asymmetry": 0.71, "isotope": "17O", "quadrupole_coupling_size_MHz": 8.98, "highest_NQR_line_MHz": 2.49}, "O3": {"Vzz_1e21_V_per_m2": -14.3, "asymmetry": 0.71, "isotope": "17O", "quadrupole_coupling_size_MHz": 8.82, "highest_NQR_line_MHz": 2.45}, "H1": {"Vzz_1e21_V_per_m2": 3.45, "asymmetry": 0.14, "isotope": "2H", "quadrupole_coupling_size_MHz": 0.238, "highest_NQR_line_MHz": 0.187}, "H2": {"Vzz_1e21_V_per_m2": 3.61, "asymmetry": 0.13, "isotope": "2H", "quadrupole_coupling_size_MHz": 0.25, "highest_NQR_line_MHz": 0.195}, "H3": {"Vzz_1e21_V_per_m2": 3.54, "asymmetry": 0.14, "isotope": "2H", "quadrupole_coupling_size_MHz": 0.245, "highest_NQR_line_MHz": 0.192}, "H4": {"Vzz_1e21_V_per_m2": 3.87, "asymmetry": 0.12, "isotope": "2H", "quadrupole_coupling_size_MHz": 0.268, "highest_NQR_line_MHz": 0.209}, "H5": {"Vzz_1e21_V_per_m2": 3.7, "asymmetry": 0.13, "isotope": "2H", "quadrupole_coupling_size_MHz": 0.256, "highest_NQR_line_MHz": 0.2}, "H6": {"Vzz_1e21_V_per_m2": 3.63, "asymmetry": 0.12, "isotope": "2H", "quadrupole_coupling_size_MHz": 0.251, "highest_NQR_line_MHz": 0.196}, "Br1": {"Vzz_1e21_V_per_m2": -2.44, "asymmetry": 0.46, "Vzz_axis": "along b", "isotope": "79Br", "quadrupole_coupling_size_MHz": 18.2, "highest_NQR_line_MHz": 9.4}, "Br2": {"Vzz_1e21_V_per_m2": 5.02, "asymmetry": 0.29, "Vzz_axis": "at 65° to the line to its nearest atom, an H", "isotope": "79Br", "quadrupole_coupling_size_MHz": 37.5, "highest_NQR_line_MHz": 19.0}}}, "ground_state": {"method": "r²SCAN+rVV10", "program": "dft", "energy_above_hull_meV_per_atom": 0, "magnetic_order": "ferromagnetic", "kind_of_order_is_decided_in_this_method": false}, "notes_on_the_results": {"notes": ["In 10²¹ V/m², Vzz comes out as −21.9 (asymmetry 0.12) at Pu. That isn't given as a value, since the f shell may be partly filled, and this calculation can't be relied on for which of its orbitals are filled.", "By Löwdin's projections, Br1's p orbital along the axis of Vzz holds 1.89 electrons, and the two across it 1.85 each on average; Br2's p orbital along the axis of Vzz holds 1.80 electrons, and the two across it 1.85 each on average. These counts move charge from anions to cations, so they compare only between sites with like neighbours, and to about 0.03 electron. In our tests an imbalance of under 0.2 electron followed the gradient poorly.", "The remaining notes are on the crystal's structure and ground state.", "The ground state's moments on plutonium are the spins alone, without the orbital moments that spin–orbit coupling brings. The real moments on plutonium, and their order, may be quite different, or they may vanish.", "The magnetic order is undecided, since the lowest states are too close to rank with confidence."]}, "run_times": {"this_property": ["r²SCAN+rVV10 single point with electric field gradients (44 atoms, 72 k-points, spin-polarised): 55 s on 16 vCPUs (AMD EPYC).", "r²SCAN+rVV10 single point (44 atoms, 72 k-points, spin-polarised): 74 s on 16 vCPUs (AMD EPYC).", "Together these used 34 vCPU-minutes."]}}